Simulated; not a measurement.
{"material": "amorphous SiO₂/largely crystalline HfO₂ with an oxide layer of 75% Ca and 25% Li", "family": "dipole layers between amorphous silica and largely crystalline hafnia", "design": {"dopant": "Ca", "codopant": "Li", "share": 25}, "added_cations_1e14_per_cm2": {"Ca": 5.44, "Li": 1.81}, "method": "Learned potentials made this structure. NEP89 quenched the two films, and PET-MAD relaxed them, and then, with every mass set to 25 u, melted the middle of the stack at 5000 K, held it at 3200 K for 4.5 ps, cooled it to 1400 K in 9 ps and then to 100 K, and relaxed it. r²SCAN at 500 eV (PAW, Γ point, dipole correction) then relaxed it for up to 12 steps, towards 0.12 eV/Å. Atoms tagged 0 stayed where the potentials put them, and those tagged 2 moved as one body. The undoped stacks' and crystalline oxides' values were calculated beforehand in the DFT code, with the same PAW files. A threshold shift is the vacuum step of a blank, which is the same stack with a layer of HfO₂, less this stack's.", "check_against_measurements": "This method missed its check: for six elements, differences between mean shifts were 0.32 V off, where 0.25 was allowed and predicting no change gives 0.44. That supports a large change's direction, and not its size. The other quantities are unchecked. No measured shift was compared for Ca. No measured shift was compared for Li.", "limits": "There is no silicon channel, gate metal or fixed charge, and the layer was put at the interface by hand. The potentials have no explicit long-range electrostatics. PET-MAD's energies favour large dipoles more than r²SCAN's do, so it probably exaggerates differences between layers. The slab's free faces can set its gap. The melt's height is fixed by an assumed volume for each oxide, which the added thickness mostly repeats.", "note": "This is one small glass. Its step scatters from glass to glass by 0.6 to 1.2 V, depending on the layer, so only the mean of many is a prediction. A state's shares are as the DFT code divides it among the atoms, and another division would give other shares.", "zero_of_the_shifts": "The blank only adds HfO₂ to HfO₂, which should shift nothing, yet its vacuum step lies 0.26 ± 0.05 V from that of the stack with no layer, for an unknown cause. So the zero of these shifts is unsure by about that much, and those from the blank were mostly more negative than the measured ones.", "threshold_shift_of_all_cells_V": {"mean": -0.834, "standard_error": 0.082, "cells": 124, "mean_from_the_stack_with_no_layer": -0.563}, "r2SCAN": {"vacuum_step_hafnia_less_silica_eV": -0.508, "slab_gap_eV": 4.39, "highest_filled_state_shares": {"Si": 0.06, "O": 0.93, "Hf": 0.0, "Ca": 0.0, "Li": 0.01}, "lowest_empty_state_shares": {"Si": 0.0, "O": 0.41, "Hf": 0.57, "Ca": 0.01, "Li": 0.0}, "threshold_shift_V": -1.467, "largest_force_left_eV_per_angstrom": 0.062, "dopants": {"Ca": {"effective_coordination_number": 4.35, "oxygen_bond_angstrom": 2.338, "share_of_its_oxygens_on_Si": 0.5, "share_of_its_oxygens_on_Hf": 0.67}, "Li": {"effective_coordination_number": 3.19, "oxygen_bond_angstrom": 1.972, "share_of_its_oxygens_on_Si": 0.57, "share_of_its_oxygens_on_Hf": 0.43}}, "Si_O_Si_bridges": 42, "oxygens_on_one_Si": 12, "O_O_bonds": 0}, "structure_from_the_learned_potentials": {"cell_angstrom": [10.5, 10.5, 28.0], "elements": "Si Si O O O Si O Si Si O O Si O O Si O O O O O O Si O O Si Si Si Si O O O Si O O O O Si O Si O O O O O Si O O O Si O O Si O Si O O Si O O O Si O Si O O O O O Si O Si O O O O Hf O Hf O Hf O O Hf O Hf Hf O O Hf O O O Hf O Hf O Hf O O O Hf O Hf O Hf Hf O Hf O O O O O O O O O O O O Hf O O O O Hf Hf O O Hf O O O Hf Hf Hf O Hf O O Hf O O O O Ca Ca O Ca O O Li Li Ca O Ca O O Ca", "tags": "011011000100011110110110101111011001110111111100100100111010000011000100212111112222122221121212211111221112212111212121221212121222212221112211111111111111111", "positions_angstrom": [[5.265, 9.789, 6.061], [7.429, 5.83, 9.055], [4.35, 5.388, 16.956], [4.364, 3.748, 6.466], [8.474, 5.398, 10.224], [6.003, 6.522, 13.059], [2.082, 4.79, 7.116], [4.171, 7.804, 8.074], [0.012, 1.104, 6.788], [3.022, 9.816, 12.182], [4.382, 6.175, 7.794], [0.307, 8.926, 5.796], [2.952, 1.602, 7.271], [10.22, 3.864, 11.229], [0.019, 7.82, 10.684], [7.818, 3.615, 12.546], [5.655, 5.079, 12.417], [5.263, 8.869, 7.439], [9.662, 5.202, 13.471], [1.21, 8.792, 10.583], [6.665, 4.502, 8.587], [3.029, 9.028, 13.653], [1.797, 2.942, 8.978], [0.81, 10.486, 5.9], [9.86, 0.939, 13.016], [8.231, 9.89, 6.033], [9.192, 6.818, 13.36], [5.71, 8.138, 10.489], [3.436, 3.844, 14.367], [0.694, 0.688, 12.103], [0.596, 0.721, 8.286], [6.255, 3.609, 12.186], [9.965, 2.552, 13.464], [3.448, 6.298, 5.425], [4.139, 8.991, 5.135], [9.792, 7.674, 12.148], [2.262, 0.658, 11.67], [7.888, 2.088, 9.164], [2.056, 1.378, 8.604], [2.797, 7.484, 13.352], [9.295, 8.327, 9.624], [8.554, 0.584, 12.163], [6.491, 6.973, 9.684], [4.14, 1.516, 15.107], [10.034, 4.977, 10.064], [5.479, 2.502, 13.11], [1.498, 8.148, 5.005], [10.365, 4.466, 8.593], [9.407, 3.806, 12.617], [6.758, 9.815, 5.375], [2.825, 8.132, 7.216], [6.59, 2.971, 9.194], [8.307, 6.558, 7.886], [2.994, 7.885, 5.608], [4.23, 8.102, 9.686], [2.562, 0.798, 10.056], [3.951, 2.464, 13.771], [8.932, 0.849, 6.425], [1.853, 9.601, 14.649], [9.318, 9.075, 5.107], [3.603, 5.219, 6.686], [0.397, 2.699, 6.678], [4.455, 2.186, 7.073], [5.073, 0.924, 6.236], [5.995, 3.116, 10.709], [0.441, 6.282, 10.308], [5.297, 2.321, 8.472], [10.45, 8.149, 7.215], [1.056, 3.74, 7.786], [5.411, 7.632, 12.023], [9.045, 8.014, 8.044], [8.076, 9.159, 7.466], [2.062, 5.669, 22.935], [9.19, 9.888, 16.958], [9.058, 5.669, 22.931], [0.018, 9.036, 15.673], [6.811, 0.702, 17.434], [3.778, 4.974, 18.816], [1.169, 10.13, 17.029], [7.156, 9.339, 18.4], [9.051, 2.86, 22.991], [2.057, 0.418, 22.941], [0.309, 1.71, 22.569], [0.313, 0.457, 20.985], [8.298, 1.17, 16.065], [9.065, 9.548, 21.471], [9.063, 0.42, 22.943], [0.308, 3.183, 21.183], [3.81, 6.959, 22.567], [4.055, 2.851, 18.274], [6.382, 7.376, 18.533], [5.56, 8.109, 22.994], [7.598, 5.762, 18.872], [5.556, 0.418, 22.927], [2.588, 8.618, 17.665], [7.318, 0.452, 20.985], [2.061, 4.296, 21.464], [5.528, 9.879, 19.374], [1.837, 4.385, 19.316], [3.772, 0.025, 17.307], [5.261, 10.235, 15.832], [6.876, 0.436, 14.812], [9.056, 4.294, 21.465], [7.296, 5.705, 20.985], [0.562, 6.24, 18.683], [3.516, 1.073, 18.956], [10.29, 2.405, 16.512], [5.553, 4.299, 21.468], [2.062, 2.861, 22.992], [9.199, 6.919, 18.733], [2.06, 8.111, 22.993], [9.847, 0.243, 14.516], [2.066, 9.71, 19.356], [0.317, 4.907, 17.274], [7.315, 8.429, 21.182], [8.956, 9.53, 19.423], [5.555, 5.667, 22.946], [7.225, 5.481, 16.882], [3.798, 0.45, 20.98], [0.889, 7.656, 17.026], [5.561, 9.54, 21.464], [5.553, 2.859, 22.992], [2.607, 6.839, 18.722], [3.811, 8.425, 21.174], [5.427, 6.528, 14.558], [3.805, 1.71, 22.561], [0.153, 3.142, 18.387], [3.807, 3.173, 21.166], [5.698, 4.643, 19.355], [7.309, 6.958, 22.569], [0.313, 8.429, 21.172], [0.315, 5.706, 20.98], [7.303, 3.179, 21.172], [0.051, 0.057, 18.724], [0.313, 6.963, 22.563], [2.062, 9.547, 21.466], [3.814, 5.702, 20.983], [5.766, 6.918, 16.563], [9.369, 1.638, 18.817], [6.568, 8.777, 16.45], [7.306, 1.712, 22.563], [9.065, 8.109, 22.995], [4.011, 8.033, 16.427], [9.102, 4.298, 19.308], [9.622, 7.441, 14.773], [6.328, 0.101, 12.676], [5.49, 3.36, 16.476], [2.972, 1.83, 12.609], [8.406, 0.128, 9.925], [1.596, 1.684, 18.668], [6.428, 9.553, 10.6], [2.775, 8.116, 11.185], [7.632, 1.741, 19.535], [3.141, 5.968, 14.906], [7.594, 6.767, 13.183], [1.789, 1.345, 15.759], [4.555, 9.482, 14.13], [7.595, 2.961, 15.859], [9.129, 4.527, 15.803]]}, "structure_after_r2SCAN": {"cell_angstrom": [10.5, 10.5, 28.0], "elements": "Si Si O O O Si O Si Si O O Si O O Si O O O O O O Si O O Si Si Si Si O O O Si O O O O Si O Si O O O O O Si O O O Si O O Si O Si O O Si O O O Si O Si O O O O O Si O Si O O O O Hf O Hf O Hf O O Hf O Hf Hf O O Hf O O O Hf O Hf O Hf O O O Hf O Hf O Hf Hf O Hf O O O O O O O O O O O O Hf O O O O Hf Hf O O Hf O O O Hf Hf Hf O Hf O O Hf O O O O Ca Ca O Ca O O Li Li Ca O Ca O O Ca", "tags": "011011000100011110110110101111011001110111111100100100111010000011000100212111112222122221121212211111221112212111212121221212121222212221112211111111111111111", "positions_angstrom": [[5.265, 9.789, 6.061], [7.431, 5.835, 9.058], [4.352, 5.302, 16.834], [4.364, 3.748, 6.466], [8.484, 5.406, 10.219], [6.063, 6.562, 12.934], [2.082, 4.79, 7.116], [4.171, 7.804, 8.074], [0.012, 1.104, 6.788], [3.109, 9.8, 12.12], [4.382, 6.175, 7.794], [0.307, 8.926, 5.796], [2.952, 1.602, 7.271], [10.247, 3.85, 11.177], [0.085, 7.844, 10.639], [7.869, 3.719, 12.579], [5.739, 5.189, 12.128], [5.263, 8.869, 7.439], [9.775, 5.245, 13.373], [1.297, 8.779, 10.493], [6.665, 4.502, 8.587], [3.121, 9.034, 13.606], [1.793, 2.939, 8.975], [0.81, 10.486, 5.9], [9.938, 0.961, 12.914], [8.231, 9.89, 6.033], [9.246, 6.836, 13.277], [5.751, 8.206, 10.436], [3.207, 3.883, 14.138], [0.809, 0.72, 12.063], [0.596, 0.721, 8.286], [6.333, 3.698, 12.111], [10.004, 2.555, 13.404], [3.448, 6.298, 5.425], [4.139, 8.991, 5.135], [9.881, 7.739, 12.119], [2.37, 0.647, 11.618], [7.933, 2.073, 8.951], [2.056, 1.378, 8.604], [2.916, 7.499, 13.234], [9.33, 8.343, 9.609], [8.654, 0.635, 12.013], [6.514, 7.004, 9.665], [4.232, 1.683, 15.041], [10.045, 4.991, 10.052], [5.518, 2.726, 13.118], [1.498, 8.148, 5.005], [10.365, 4.466, 8.593], [9.468, 3.827, 12.583], [6.758, 9.815, 5.375], [2.825, 8.132, 7.216], [6.642, 2.945, 9.128], [8.307, 6.558, 7.886], [2.994, 7.885, 5.608], [4.251, 8.119, 9.675], [2.633, 0.781, 10.0], [3.968, 2.582, 13.684], [8.932, 0.849, 6.425], [1.894, 9.562, 14.561], [9.318, 9.075, 5.107], [3.603, 5.219, 6.686], [0.397, 2.699, 6.678], [4.455, 2.186, 7.073], [5.073, 0.924, 6.236], [6.197, 2.977, 10.704], [0.456, 6.289, 10.286], [5.297, 2.321, 8.472], [10.45, 8.149, 7.215], [1.056, 3.74, 7.786], [5.503, 7.763, 11.99], [9.045, 8.014, 8.044], [8.076, 9.159, 7.466], [2.018, 5.646, 22.777], [9.154, 9.857, 16.803], [9.013, 5.646, 22.774], [0.019, 9.049, 15.538], [6.809, 0.774, 17.278], [3.73, 4.915, 18.662], [1.146, 10.094, 16.899], [7.106, 9.363, 18.239], [9.006, 2.837, 22.833], [2.012, 0.396, 22.783], [0.264, 1.688, 22.411], [0.268, 0.434, 20.828], [8.476, 1.25, 15.991], [9.02, 9.525, 21.314], [9.018, 0.397, 22.785], [0.263, 3.16, 21.025], [3.765, 6.936, 22.41], [4.016, 2.766, 18.16], [6.359, 7.402, 18.387], [5.515, 8.086, 22.837], [7.565, 5.779, 18.742], [5.511, 0.395, 22.77], [2.557, 8.553, 17.498], [7.273, 0.429, 20.827], [2.016, 4.273, 21.306], [5.453, 9.923, 19.19], [1.781, 4.347, 19.155], [3.752, -0.037, 17.093], [5.407, 10.487, 15.699], [7.026, 0.567, 14.661], [9.01, 4.271, 21.308], [7.251, 5.682, 20.828], [0.526, 6.21, 18.549], [3.526, 0.965, 18.793], [10.414, 2.338, 16.334], [5.508, 4.276, 21.31], [2.018, 2.838, 22.834], [9.167, 6.906, 18.599], [2.015, 8.088, 22.836], [9.884, 0.226, 14.384], [2.057, 9.672, 19.204], [0.284, 4.888, 17.127], [7.27, 8.406, 21.025], [8.905, 9.542, 19.265], [5.51, 5.644, 22.788], [7.156, 5.479, 16.772], [3.753, 0.427, 20.822], [0.82, 7.646, 16.938], [5.516, 9.517, 21.306], [5.508, 2.836, 22.834], [2.569, 6.785, 18.581], [3.766, 8.402, 21.017], [5.483, 6.47, 14.422], [3.76, 1.686, 22.404], [0.152, 3.112, 18.205], [3.762, 3.15, 21.009], [5.672, 4.586, 19.176], [7.264, 6.935, 22.412], [0.268, 8.406, 21.015], [0.27, 5.683, 20.823], [7.258, 3.156, 21.015], [0.038, 0.026, 18.575], [0.268, 6.94, 22.406], [2.017, 9.524, 21.308], [3.769, 5.679, 20.826], [5.687, 6.934, 16.426], [9.317, 1.611, 18.529], [6.432, 8.828, 16.324], [7.261, 1.69, 22.406], [9.02, 8.086, 22.837], [3.849, 7.78, 16.253], [9.059, 4.273, 19.144], [9.614, 7.405, 14.726], [6.409, 0.241, 12.54], [5.728, 3.404, 16.656], [3.158, 1.797, 12.489], [8.461, 0.156, 9.81], [1.571, 1.638, 18.52], [6.47, 9.624, 10.474], [2.827, 8.085, 11.207], [7.631, 1.744, 19.392], [3.111, 5.958, 14.794], [7.661, 6.764, 13.058], [1.944, 1.318, 15.743], [4.602, 9.558, 14.124], [7.747, 3.023, 15.855], [9.08, 4.732, 15.695]]}, "run_times": ["melt and quench of 2 cells with the learned potential PET-MAD, 64 runs (159 atoms): 1,928 to 5,851 s each on 4 vCPUs (AMD EPYC, Intel Xeon).", "r²SCAN relaxation, 124 runs (159 atoms): 124 to 1,254 s each on 16 vCPUs (AMD EPYC, Intel Xeon).", "HSE06 single point, 4 runs (159 atoms): 362 to 1,818 s each on 16 vCPUs (AMD EPYC, Intel Xeon)."]}